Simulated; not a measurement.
{"formula": "PbCrO(BO3)", "space_group": "Pnma", "property": "effective masses", "method": {"name": "r²SCAN+U without spin–orbit coupling or phonons, as the bare bands' conductivity masses, averaged over each edge's carriers at 300 K", "program": "The DFT code and BoltzTraP2 26.3.1"}, "notes": ["A carrier's mass is the harmonic mean over directions.", "The distance to the next band is the least at one k-point, among the states within 0.1 eV of the edge.", "Spin–orbit coupling on its heavy atoms can change the masses markedly.", "The moments are held in their order, which a real crystal may have lost at 300 K. Another order, even of nearly the same energy, can halve or double a heavy mass.", "These masses can depend strongly on the U, and with the same U two codes differed by a quarter in one of our tests. Real carriers in such a crystal may hop as small polarons, which are left out.", "Coordinates of k are in the reciprocal axes of the conventional cell.", "The remaining notes are on the crystal's structure and ground state.", "In our tests on oxides, the gap in r²SCAN with a U missed measured ones by 0.5 eV on average, and was about as often too wide as too narrow.", "With spin–orbit coupling a gap in r²SCAN+U is usually too narrow, so it needn't be nearer the real one than the gap without.", "r²SCAN+U can choose the wrong magnetic order, or give one to a crystal that really has none."], "caution": "Some of these results are doubtful; see the notes after them.", "values": {"electron_mass_mₑ": 1.5, "electron_masses_by_direction_mₑ": {"along b": 1.3, "along a": 1.5, "along c": 1.7}, "electron_density_of_states_mass_mₑ": 2.7, "effective_density_of_conduction_states_at_300_K_per_cm3": 1.1e+20, "conduction_bottom_at": "near k = (0, 0.13, 0)", "distance_to_the_next_conduction_band_of_its_spin_eV": 0.42, "hole_mass_mₑ": 3.0, "hole_masses_by_direction_mₑ": {"along b": 1.9, "along c": 2.6, "along a": 12}, "hole_density_of_states_mass_mₑ": 3.0, "effective_density_of_valence_states_at_300_K_per_cm3": 1.3e+20, "valence_top_at": "zone-boundary point k = (0, 0, 0.5)", "distance_to_the_next_valence_band_of_its_spin_eV": 0.63}, "structure": {"cell": {"a": 7.079, "b": 5.974, "c": 8.087}, "sites": [["Pb", "4c", 0.0698, 0.25, 0.3654], ["Cr", "4a", 0, 0, 0], ["B", "4c", 0.276, 0.25, 0.7652], ["O", "4c", 0.1688, 0.25, 0.9084], ["O", "4c", 0.3973, 0.25, 0.3772], ["O", "8d", 0.1695, 0.5501, 0.195]], "relaxed_in": "r²SCAN+U (U = 1 eV on Cr)", "starting_structure": "a measured one from the Crystallography Open Database"}, "ground_state": {"method": "r²SCAN+U", "program": "dft", "energy_above_hull_meV_per_atom": 0, "magnetic_order": "antiferromagnetic"}, "notes_on_the_results": {"on_the_method": {"known_error": "We have no test on magnets or on bands as narrow as its holes', whose masses depend strongly on the functional and the U, and whose real carriers often hop as small polarons."}}, "run_times": {"this_property": ["r²SCAN+U single point with band energies, 7 runs (28 atoms, 128 k-points, spin-polarised): from 28 s (bands at 1 k-point) to 90 s (bands at 320 k-points) on 16 vCPUs (AMD EPYC), summing to 7.3 min.", "BoltzTraP2, band interpolation and Boltzmann transport (28 atoms, 8 bands, 576 irreducible k-points): 19 s on 4 vCPUs (Intel Xeon).", "Together these used 2.0 vCPU-hours."]}}